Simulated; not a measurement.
{"property": "energy of a planar fault", "host": "VSi2", "host_structure": "C40", "fault": "stacking fault on (0 0 0 1), with a shift of 1/6[2 -1 -1 0]", "series": ["The stacking fault on (0 0 0 1), with a shift of 1/6[2 -1 -1 0] in C40 crystals", "Planar faults in C40 VSi2"], "definition": "The energy is the excess over the perfect crystal, for each unit of the fault's area.", "method": "r²SCAN, with plane waves and PAW, in a periodic cell of 36 atoms with no vacuum, and one fault in its 25 Å. The learned potential PET-MAD relaxed 4 shaken starts, and 4 in cells doubled in the plane. r²SCAN relaxed the ideal structure, the potential's lowest and a shake of the best, with the atoms and the cell's third vector free. No atom was added or removed. The plane waves faded out smoothly about a cutoff of 390 eV, with Gaussian smearing of 0.2 eV, and energies are taken to zero width. It was relaxed on 9×9×2 (generalised) k-points, and its energy is on 18×18×4 (generalised). The DFT code's search for lower electronic states ran on each final structure, on the coarser mesh, and included magnetic ones. PBEsol, RPBE and LDA repeated it as single points on r²SCAN's structures, at 360, 360 and 360 eV. The structures were scaled by 0.999 for PBEsol, 1.013 for RPBE and 0.992 for LDA, which brings the pure host to that functional's own volume. There is no spin–orbit coupling, and no vibration or temperature. Neighbours are listed out to 3.01 Å, or to 1.22 times the nearest one's distance if that is more.", "known_errors": "This method missed its check against measurements. On 15 faults in eight ordered metals the median error was 41% (57 mJ/m²), 13 were too high, seven of them twofold or more, and only 52 of 75 pairs were in the right order. Cells half as long again moved 14 faults' energies by 1.2 mJ/m² (0.5%) on average, and at most by 9 (2.5%). A search with about three times the starts changed none of 19 boundaries drawn at random. A metal's expansion is an estimate, corrected by the finer mesh's stress and a guessed stiffness, and can differ by 0.05 Å from its relaxed structure's.", "fault_energy_mJ_per_m2": {"r2SCAN": 341, "PBEsol": 330, "RPBE": 321, "LDA": 342}, "agreement": "The methods agree on the sign. They span 21, or 6% of their mean size.", "at_the_fault_r2SCAN": {"energy_for_each_cell_of_the_plane_meV": 378.6, "area_of_that_cell_ang2": 17.76, "on_the_coarser_mesh_mJ_per_m2": 336, "expansion_along_the_normal_ang": 0.08, "nearest_inequivalent_atoms": [{"element": "Si", "height_ang": -5.3, "neighbours_ang": "1 Si at 2.457, 1 Si at 2.468, 1 V at 2.489, 1 V at 2.496, 1 Si at 2.554, 1 V at 2.596, 1 V at 2.603, 1 Si at 2.639, 1 V at 2.645, 1 Si at 2.653", "bader_charge_e": -0.44}, {"element": "V", "height_ang": -5.29, "neighbours_ang": "2 Si at 2.486, 2 Si at 2.494, 2 Si at 2.596, 2 Si at 2.603, 2 Si at 2.645", "bader_charge_e": 0.88}, {"element": "Si", "height_ang": -3.19, "neighbours_ang": "1 Si at 2.457, 1 V at 2.459, 1 Si at 2.477, 1 V at 2.486, 1 Si at 2.535, 2 V at 2.596, 2 Si at 2.655, 1 V at 2.655", "bader_charge_e": -0.45}, {"element": "V", "height_ang": -3.18, "neighbours_ang": "2 Si at 2.496, 2 Si at 2.504, 4 Si at 2.596, 2 Si at 2.655", "bader_charge_e": 0.88}, {"element": "V", "height_ang": -1.12, "neighbours_ang": "2 Si at 2.459, 2 Si at 2.539, 2 Si at 2.591, 2 Si at 2.596, 2 Si at 2.661", "bader_charge_e": 0.87}, {"element": "Si", "height_ang": -1.06, "neighbours_ang": "1 Si at 2.477, 1 Si at 2.503, 2 V at 2.503, 1 Si at 2.525, 1 V at 2.591, 1 V at 2.596, 1 Si at 2.656, 1 V at 2.661, 1 Si at 2.666", "bader_charge_e": -0.42}, {"element": "V", "height_ang": 1.06, "neighbours_ang": "2 Si at 2.503, 2 Si at 2.509, 4 Si at 2.603, 2 Si at 2.640", "bader_charge_e": 0.85}, {"element": "Si", "height_ang": 1.07, "neighbours_ang": "2 Si at 2.504, 1 V at 2.531, 1 V at 2.539, 1 Si at 2.565, 2 V at 2.603, 2 Si at 2.639, 1 V at 2.640", "bader_charge_e": -0.44}, {"element": "Si", "height_ang": 3.2, "neighbours_ang": "1 Si at 2.471, 1 Si at 2.505, 2 V at 2.510, 1 Si at 2.541, 1 V at 2.588, 1 V at 2.606, 1 Si at 2.635, 1 V at 2.653, 1 Si at 2.671", "bader_charge_e": -0.41}, {"element": "V", "height_ang": 3.25, "neighbours_ang": "2 Si at 2.461, 2 Si at 2.531, 2 Si at 2.588, 2 Si at 2.606, 2 Si at 2.653", "bader_charge_e": 0.87}]}, "starts_on_the_coarser_mesh_r2SCAN": [{"start": "the ideal structure", "atoms": 36, "energy_mJ_per_m2": 336, "sideways_move_from_the_ideal_ang": 0.0, "ended": "as the one given"}, {"start": "the potential's lowest", "atoms": 36, "energy_mJ_per_m2": 336, "sideways_move_from_the_ideal_ang": 0.0}, {"start": "a shake of the best", "atoms": 36, "energy_mJ_per_m2": 336, "sideways_move_from_the_ideal_ang": 0.0}], "perfect_crystal_r2SCAN": {"space_group": "P6_222 (180)", "unstrained_cell_to_which_the_indices_refer": {"a_ang": 4.529, "b_ang": 4.529, "c_ang": 6.328, "alpha": 90.0, "beta": 90.0, "gamma": 120.0}, "bulk_modulus_at_fixed_shape_and_sites_GPa": 189, "atoms": [{"element": "V", "neighbours_ang": "4 Si at 2.490, 4 Si at 2.600, 2 Si at 2.645", "bader_charge_e": 0.87}, {"element": "Si", "neighbours_ang": "2 Si at 2.466, 2 V at 2.490, 1 Si at 2.554, 2 V at 2.600, 1 V at 2.645, 2 Si at 2.646", "bader_charge_e": -0.44}]}, "structure_r2SCAN": {"space_group": "C2 (5)", "cell_ang": [[4.529, 0.0, 0.0], [2.265, 3.922, 0.0], [-1.132, 1.961, 25.385]], "atoms_ang": ["V 3.397 1.961 1.022", "Si 5.688 3.284 1.021", "Si 1.106 0.638 1.021", "V 4.529 3.922 3.130", "Si 4.529 1.277 3.131", "Si 2.264 2.646 3.131", "V 1.132 1.961 5.240", "Si 3.371 3.285 5.240", "Si 3.423 0.637 5.240", "V 3.397 1.961 7.353", "Si 5.690 3.280 7.350", "Si 1.104 0.642 7.350", "V 4.529 3.922 9.465", "Si 0.000 1.268 9.455", "Si 2.265 2.655 9.455", "V 1.132 1.961 11.524", "Si 3.394 3.223 11.585", "Si 5.664 4.621 11.585", "V 2.265 3.922 13.706", "Si 2.243 1.320 13.715", "Si 4.550 2.602 13.715", "V 1.132 1.961 15.897", "Si 3.386 3.232 15.842", "Si 5.672 4.613 15.842", "V 4.529 3.922 17.970", "Si 2.233 5.241 17.969", "Si 2.296 2.603 17.969", "V 2.265 3.922 20.076", "Si 4.554 5.248 20.077", "Si -0.025 2.597 20.077", "V 1.132 1.961 22.189", "Si 3.398 3.238 22.188", "Si 1.132 4.607 22.188", "V 4.529 3.922 24.298", "Si 2.238 5.245 24.298", "Si 2.291 2.599 24.298"]}, "run_times": ["r²SCAN relaxation of the perfect crystal, in the DFT code (9 atoms): 62 s on 8 vCPUs (AMD EPYC).", "a search of a boundary's structures on the learned potential PET-MAD (36 atoms): 45 s on 16 vCPUs (Intel Xeon).", "r²SCAN relaxation of a fault, with single points of it and of the perfect crystal, in the DFT code (36 atoms): 505 s on 16 vCPUs (AMD EPYC).", "PBEsol search for the perfect crystal's volume, in the DFT code (9 atoms): 14 s on 8 vCPUs (AMD EPYC).", "PBEsol single points on r²SCAN's structures, in the DFT code (36 atoms): 143 s on 16 vCPUs (AMD EPYC).", "RPBE search for the perfect crystal's volume, in the DFT code (9 atoms): 20 s on 8 vCPUs (AMD EPYC).", "RPBE single points on r²SCAN's structures, in the DFT code (36 atoms): 163 s on 16 vCPUs (AMD EPYC).", "LDA search for the perfect crystal's volume, in the DFT code (9 atoms): 18 s on 8 vCPUs (AMD EPYC).", "LDA single points on r²SCAN's structures, in the DFT code (36 atoms): 145 s on 16 vCPUs (AMD EPYC)."]}